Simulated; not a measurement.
{"formula": "Na2S4O6·2H2O", "space_group": "C2", "property": "piezoelectric response", "method": {"name": "r²SCAN, from the Berry phases and stresses of strained cells, the Born charges and the vibrations at Γ, at 0 K", "program": "dft", "known_error": "In our tests of r²SCAN on three crystals like wurtzite, d₃₃ was 2 to 20% from the measured one, and a soft crystal's coefficients, or those whose electrons' and atoms' parts largely cancel, can be much further off."}, "notes": ["The H nuclei's zero-point motion is left out, and can change the response greatly where a hydrogen bond is short or a group of atoms turns easily.", "The coefficients are the independent ones of one domain, in Voigt's notation, with x along a and y in the plane of a and b. e is for a held strain, and d for a free crystal. Both change sign in the inverted crystal.", "The remaining notes are on the crystal's structure and ground state.", "The gap in r²SCAN is typically 20 to 30% too narrow, by our tests."], "caution": "Some of these results are doubtful; see the notes after them.", "values": {"largest_longitudinal_e_C_per_m2": 0.28, "largest_longitudinal_d_pC_per_N": 11.8, "largest_shear_d_pC_per_N": null, "size_of_hydrostatic_d_pC_per_N": 5.4, "largest_longitudinal_g_mV_m_per_N": 240, "largest_thickness_coupling_k2_percent": 4.8, "largest_shear_thickness_coupling_k2_percent": null, "largest_clamped_film_e31f_C_per_m2": 0.22, "largest_harvesting_figure_GPa": 0.94, "e_C_per_m2": {"e14": 0.06, "e16": 0.19, "e21": 0.09, "e22": 0.21, "e23": 0.22, "e25": -0.07, "e34": 0.12, "e36": -0.09}, "d_pC_per_N": null, "elastic_constants_GPa": {"C11": 29.8, "C12": 10.3, "C13": 19.2, "C22": 37.4, "C23": 13.5, "C33": 47.7, "C44": 9.0, "C55": 13.6, "C66": 7.6, "C15": -11.9, "C25": -1.2, "C35": -7.4, "C46": 0.7}}, "structure": {"cell": {"a": 14.514, "b": 6.331, "c": 5.42, "beta": 105.7}, "sites": [["Na", "4c", 0.2278, 0, 0.4784], ["H", "4c", 0.086, 0.6464, 0.258], ["H", "4c", 0.0975, 0.6559, 0.5519], ["S", "4c", 0.0234, 0.085, 0.8414], ["S", "4c", 0.1343, 0.3193, 0.9168], ["O", "4c", 0.0892, 0.5271, 0.8836], ["O", "4c", 0.1245, 0.7058, 0.4171], ["O", "4c", 0.1813, 0.2672, 0.7183], ["O", "4c", 0.193, 0.2801, 0.1767]], "relaxed_in": "r²SCAN", "starting_structure": "a calculated one from the Materials Project"}, "ground_state": {"method": "r²SCAN", "program": "dft", "energy_above_hull_meV_per_atom": 40, "magnetic_order": "none"}, "notes_on_the_results": {"notes": ["Strain coefficients, for a free crystal, as calculated but too unsure to count: d₁₄ = 4.2, d₁₆ = 25.0, d₂₁ = −3.5, d₂₂ = 5.2, d₂₃ = 3.7, d₂₅ = −5.8, d₃₄ = 14.7 and d₃₆ = −13.4 pC/N.", "The longitudinal e is largest in size along (x, y, z) = (−0.49, 0.73, 0.48), at +0.28 C/m². Of that, +0.03 comes from the electrons with the atoms held, and +0.25 from the atoms' shifts.", "A plate's most nearly longitudinal thickness vibration has a coupling k² of up to 4.8%, with the plate's normal along (x, y, z) = (−0.40, 0.83, 0.39). Along it, the static permittivity with the cell held is 4.6, and the stiffness against stretching is 36 GPa. A shear thickness vibration's k² is too unsure to count as a result, since a small error in the forces would change it by more than a quarter.", "In a film that its substrate holds in the plane, the transverse coefficient e₃₁,f, which is the charge on its faces for a stretch in the plane, is up to 0.22 C/m² in size, with the film's normal along (x, y, z) = (−0.77, 0.42, 0.48). With that normal, e₃₁,f is −0.22 C/m² for a stretch along (x, y, z) = (0.54, 0.83, 0.14), against +0.02 for one across that. Of the −0.22, −0.10 comes from the electrons with the atoms held, and −0.12 from the atoms' shifts, to which the vibration at 97 cm⁻¹ (83% O, by kinetic energy) gives −0.11. The harvesting figure e₃₁,f²/ε is up to 0.94 GPa, with the normal along (x, y, z) = (−0.75, 0.45, 0.48), where the film's relative permittivity is 5.9.", "The strain coefficients d are too unsure to count one by one, since together they would change by more than a quarter with C₁₁, C₂₂, … C₆₆ each 1 GPa stiffer and the vibrations stiffer by their likely error. Most of that change comes from the vibrations, the lowest of which is at 64 cm⁻¹. So stiffened, the largest shear coefficient would be 19.6 pC/N. The largest longitudinal d is less sensitive, and is 11.8 pC/N in size, with the field along (x, y, z) = (−0.62, −0.62, 0.47). A plate's largest voltage coefficient g is less sensitive, and is 240 mV m/N in size, with the field along (x, y, z) = (−0.51, 0.72, 0.48). The hydrostatic coefficient, which is the polarisation that an equal pressure on all sides gives, is less sensitive, and is 5.4 pC/N in size. The least principal strain coefficient for a field along the polar axis is too unsure to count as a result, since a small error in the forces would change it by more than a quarter.", "Those oversensitive figures came out as follows: the shear k² 9.3%, the largest shear coefficient 26.7 pC/N and the least principal strain coefficient −4.6 pC/N."]}, "run_times": {"this_property": ["r²SCAN DFPT Γ-point phonons, permittivity and Born charges with their ground state (18 atoms, 48 k-points, further k-points of its own for the field's response): 43 s on 16 vCPUs (AMD EPYC).", "r²SCAN single point with Berry-phase polarisation, 5 runs (18 atoms, 80 k-points): 15 to 17 s each on 4 vCPUs (AMD EPYC), summing to 78 s.", "r²SCAN single point with Berry-phase polarisation, 4 runs (18 atoms, 80 k-points): 9 to 10 s each on 16 vCPUs (AMD EPYC), summing to 37 s.", "Together these used 27 vCPU-minutes."]}}